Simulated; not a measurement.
{"formula": "Sr2Au5Si3", "space_group": "Ibam", "property": "plasma frequency and Fermi velocity", "method": {"name": "r²SCAN", "program": "The DFT code and BoltzTraP2 26.3.1", "known_error": "In our tests on 28 metals, its plasma frequencies missed the measured ones by 13% in the median and were mostly too high, most of all in the magnets Fe and FeSn, at 1.7 and 2.6 times the measured."}, "notes": ["BoltzTraP2 interpolated the bands from 1718 irreducible k-points. The sums over the Fermi surface are at 300 K, without spin–orbit coupling. The plasma frequency is Drude's, unscreened. All electrons are taken to have one mean free path λ, which isn't calculated. Correlations that make electrons heavier are left out."], "values": {"plasma_frequency_eV": 3.25, "rms_fermi_velocity_1e5_m_per_s": 5.03, "resistivity_times_mean_free_path_1e-16_ohm_m2": 25.6, "lowest_plasma_frequency_eV": 3.1, "highest_plasma_frequency_eV": 3.5, "resistivity_times_mean_free_path_along_best_axis_1e-16_ohm_m2": 21.3, "resistivity_times_mean_free_path_along_worst_axis_1e-16_ohm_m2": 29.4}, "structure": {"cell": {"a": 10.279, "b": 12.767, "c": 6.301}, "sites": [["Sr", "8j", 0.2482, 0.3711, 0], ["Au", "4a", 0, 0, 0.25], ["Au", "8g", 0, 0.2357, 0.25], ["Au", "8j", 0.1339, 0.6094, 0], ["Si", "4b", 0.5, 0, 0.25], ["Si", "8j", 0.1287, 0.1224, 0]], "relaxed_in": "r²SCAN", "starting_structure": "a calculated one from the Alexandria database"}, "ground_state": {"method": "r²SCAN", "program": "dft", "energy_above_hull_meV_per_atom": 32, "magnetic_order": "none"}, "notes_on_the_results": {"notes": ["The plasma frequency is 3.50 eV along c, 3.12 along b and 3.10 along a, with a root mean square of 3.25. On their own k-mesh, these sums have 0.33 states per eV and atom at the Fermi level.", "The resistivity times λ is 21.3 × 10⁻¹⁶ Ω m² along c, 27.5 along a and 29.4 along b, with a harmonic mean of 25.6."]}, "run_times": {"this_property": ["r²SCAN single point with band energies, 10 runs (20 atoms, 135 k-points): from 26 s (bands at 38 k-points) to 3.1 min (bands at 698 k-points) on 16 vCPUs (Intel Xeon), summing to 18 min.", "BoltzTraP2, band interpolation and Boltzmann transport, 5 runs (20 atoms, 10 bands): from 3 s (38 irreducible k-points) to 24 s (1,718 irreducible k-points) on 4 vCPUs (AMD EPYC), summing to 45 s.", "Together these used 4.9 vCPU-hours."]}}